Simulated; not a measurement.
{"formula": "InNbO4", "space_group": "C2/m", "property": "point defect", "of": {"defect": "N on O's site", "site": ["O", "4i", 0.2468, 0, 0.6472]}, "method": {"name": "HSE06 supercell at one k-point, with the atoms held where r²SCAN left them after a search in PBEsol, and corrected for its size", "program": "VASP 6.6.1, with our DFT code for the band gap and the permittivities, and pydefect 0.10.1 for the correction"}, "notes": ["Only the nearest neighbours are listed, so longer bonds may be left out.", "In such a compound of Nb, HSE06's gap may be too wide as well as too narrow, and the levels' depths err with it.", "The remaining notes are on the crystal's structure and ground state.", "In a wide-gap oxide of Ti, V, Nb, Ta, Mo or W, the gap in r²SCAN is typically 0 to 15% below the measured edge of absorption, by our tests."], "caution": "Some of these results are doubtful; see the notes after them.", "structure": {"cell": {"a": 13.252, "b": 3.89, "c": 6.967, "beta": 107.35}, "sites": [["In", "4i", 0.1942, 0, 0.2986], ["Nb", "4i", 0.0985, 0, 0.7177], ["O", "4i", 0.0502, 0, 0.3695], ["O", "4i", 0.1312, 0, 0.9877], ["O", "4i", 0.2468, 0, 0.6472], ["O", "4i", 0.3731, 0, 0.3051]], "relaxed_in": "r²SCAN", "starting_structure": "a calculated one from the Open Quantum Materials Database"}, "values": {"host_band_gap_eV": 5.05, "stable_charges": null, "transition_levels": [{"charges": "+3/+2", "above_valence_band_eV": 0.84, "below_conduction_band_eV": 4.22}, {"charges": "+2/-1", "above_valence_band_eV": null, "below_conduction_band_eV": null}]}, "ground_state": {"method": "r²SCAN", "program": "our DFT code", "energy_above_hull_meV_per_atom": 45, "magnetic_order": "none"}, "notes_on_the_results": {"notes": ["Charges from +3 to −1 were calculated, in a supercell of 72 atoms whose images lie 9.9 Å apart. There, at one mean-value k-point, away from Γ, VASP relaxed 20 defect structures with PBEsol, and then, with r²SCAN, the best at each charge that the defect held. A relaxation stops, often at its first step in the second functional, once it is predicted to gain under 4 meV more in the first or 8 meV in the second, and that gain is counted. One that runs out of steps may have up to 50 meV left. The size correction (after Kumagai and Oba) uses a static permittivity of 11 to 32 by axis. Of three sites it is on the one that is lowest at a charge of −1, by 0.28 and 0.28 eV in PBEsol. Its other charges were started only there, and on another site its levels may differ. Of the four sites that O has, only three were calculated.", "VASP then ran HSE06 on five of the defect's structures and on the perfect cell, with the atoms held. Those are the states that were stable in r²SCAN or might become so, and the hybrid hasn't tested any other charge. The valence-band top is the perfect cell's highest level, moved by r²SCAN's step from its k-point to the true top, and the gap of 5.1 eV is HSE06's by our DFT code.", "The study in r²SCAN has these doubts. The closed shell at a charge of +1 came out unstable beside a stable open one, from whose structure it wasn't started. So a lower form or spin of it may have been missed, and its energy and levels aren't settled. The hybrid ran only on its structures, so a level beside a charge of +1 isn't settled here either.", "As the Fermi level rises through the gap, the defect's charge seems to go from +3 to +2, then −1. (+3/+2) lies 0.84 eV above the valence-band top and 4.22 eV below the conduction-band bottom. (+2/−1) isn't settled, and came out 1.71 eV above the valence-band top and 3.34 eV below the conduction-band bottom. It takes more than one electron at once (negative U), and there the charge +1 lies 0.50 eV higher and 0 lies 0.09 eV higher.", "Counting from the valence-band top, the study from r²SCAN's energies, in the same gap, has (+3/+2) at 1.05 eV; (+2/0) at 1.56 eV; (0/−1) at 1.65 eV. Not all of that study's levels are settled.", "At a charge of −1, it has 3 In at 2.06 to 2.23 Å and 1 Nb at 2.12 Å, where O had 3 In at 2.09 to 2.32 Å and 1 Nb at 2.16 Å. At a charge of +2, with one unpaired electron and 86% of the atoms' spin on one N and one O, it has 1 O at 1.36 Å, 1 Nb at 2.06 Å and 1 In at 2.10 Å, where O had 3 In at 2.09 to 2.32 Å and 1 Nb at 2.16 Å (of which 2 In are now 3.01 to 3.43 Å away), and lies 1.3 Å off the site. At a charge of +3, it has 2 O at 1.44 Å, where O had 3 In at 2.09 to 2.32 Å and 1 Nb at 2.16 Å (of which 3 In are now 2.48 to 4.26 Å away and 1 Nb is now 2.65 Å away), and lies 1.8 Å off the site, and 2 O atoms have moved 0.8 Å off their sites.", "At a charge of +2, HSE06 leaves a force of 0.9 eV/Å, net of any in the perfect cell, on an atom, so that state might gain up to some tenths of an eV by relaxing.", "The remaining notes are on the crystal's structure and ground state.", "The crystal lies 45 meV per atom above another structure of this formula, a measured one (COD 1524100) in space group P2/c."], "on_the_method": {"known_error": "Only two deep acceptors' levels were checked, which were 0.06 and 0.13 eV deeper than measured."}}, "run_times": {"this_property": ["Our DFT code, r²SCAN single point (12 atoms, 72 k-points): 7 s on 4 vCPUs (Intel Xeon).", "Our DFT code, HSE06 single point with band energies (12 atoms, 36 k-points, bands at 5 k-points): 40 s on 16 vCPUs (Intel Xeon).", "Our DFT code, r²SCAN single point with band energies (12 atoms, 135 k-points, bands at 4 k-points): 13 s on 4 vCPUs (Intel Xeon).", "Our DFT code, r²SCAN DFPT Γ-point phonons, permittivity and Born charges with their ground state (12 atoms, 72 k-points, further k-points of its own for the field's response): 22 s on 16 vCPUs (AMD EPYC).", "pydefect, finite-size charge corrections, 26 runs: 2 to 3 s each on 4 vCPUs, summing to 59 s.", "Its runs, timed or not, include those on the perfect crystal, and the semilocal search for the defect's structures."]}}